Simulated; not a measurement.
{"subject": "Diffusion of one Ag adatom on Ru(0001) under 3% of biaxial compression", "series": ["Adatoms on Ru(0001) under 3% of biaxial compression, in which the adatom changes", "Ag adatoms on Ru(0001), under strain, in which the biaxial strain changes"], "substrate": "The cell has Ru₆₄ and one adatom, in 10.46 × 10.46 Å at 60°, and is 21.9 Å high. It was cut from the hcp crystal (a = 2.697 Å in r²SCAN+rVV10, and r²SCAN+rVV10's c/a of 1.577), with close-packed rows along x, and its lowest 32 atoms are held. The clean slab was relaxed in each semilocal method, also from one random shake, which found nothing lower by over 0.02 eV. No other reconstruction was tried, whatever the real face does.", "method": {"r²SCAN+rVV10": "Plane-wave PAW in the DFT code, with a cutoff of 450 eV (the middle of a smooth one), 3 × 3 k-points centred on Γ, Gaussian smearing of 0.15 eV extrapolated to zero, and a dipole correction. Sites and saddles were run without spin, unless a test of each found a lower magnetic state. Each site and saddle is converged to 0.03 eV/Å on DFT's own forces, and each saddle's DFT curvature along its path is negative or nearly zero, unless a doubt says otherwise. Forces had an SCF tolerance of 1e-6 eV an atom, which is looser than the default. Each energy had the default, and the program's search for lower electronic states.", "PBEsol": "Converged in the same way at its own lattice constant (-0.2%), with a cutoff of 420 eV. Its points began at r²SCAN+rVV10's, and it had no search of its own for other sites or paths.", "RPBE": "Converged in the same way at its own lattice constant (+1.4%), with a cutoff of 420 eV. Its points began at r²SCAN+rVV10's, and it had no search of its own for other sites or paths.", "search": "The learned potential PET-MAD-S v1.6.0 and then PET-OMAD-S v1.0.0, corrected to this case's 12 r²SCAN+rVV10 points, proposed the structures. From 6 unlike places it found 2 sites and traced 1 path between sites, and 5 exchanges with one surface atom, of which DFT followed the lowest if it came within about 0.6 eV of the hops. Every energy here is DFT's, but which sites a saddle joins, and the stability of each point in other directions, rest on that corrected potential. An exchange that DFT didn't follow can still end far below the adatom's lowest site.", "left_out": "The energies have no zero-point or thermal part, and no spin–orbit coupling. The cell is neutral, and the surface has no defects but those named."}, "known_errors": ["No measurement on a strained, capped, alloyed or partly covered metal was compared. Against 87 measured barriers on flat faces, mostly of metals, r²SCAN+rVV10's median error is 26% (0.08 eV), more often too high than too low, which misses our mark of 20%. Between cases that share an adatom or a substrate and differ by over 0.1 eV, it has the right order in 169 of 186 pairs, with a mean error of 47% of the mean difference. The measurements have errors too, and those of different laboratories sometimes differ severalfold. On the 67 that all three have, the median errors are 25% in r²SCAN+rVV10, 26% in PBEsol and 19% in RPBE.", "Against 26 measured adsorption energies of metal atoms, nearly all on metals, r²SCAN+rVV10's median error is 26% (0.53 eV; always guessing the measured median gives 15%), and it binds too strongly in 21. That misses our mark of 10%.", "A harder search from other starts, begun on another potential, was made for 24 random cases of this sort. It changed none of 31 barriers by over 0.03 eV, and 2 more had a value in only one of the searches. Rearranged structures are only met by chance, and it met one over 0.1 eV below the usual search's lowest in 1 of those cases. In one its lowest site was 1.6 eV (20%) higher.", "In 15 random cases on flat metals, two more layers with a finer k-mesh and more vacuum changed barriers by a mean of 0.01 eV (2% of their mean size) and at most 0.03 eV, and adsorption energies by a mean of 0.04 eV (1% or less of their mean size) and at most 0.14 eV. In 1 case the larger cell gave no barrier. In one more the two cells' lowest sites were unlike structures, 2.8 eV apart.", "In 11 random cases on flat metals, a wider cell changed barriers by a mean of 0.01 eV (3% of their mean size) and at most 0.07 eV, and adsorption energies by a mean of 0.04 eV (1% of their mean size) and at most 0.11 eV. In one more the two cells' lowest sites were unlike structures, 1.1 eV apart."], "meanings": "An adsorption energy is from the clean slab and the free atom, and is negative where the atom binds. A barrier for hopping is the highest saddle on the lowest route that was found from the adatom's lowest site to a copy of it, less that site's energy. A structure counts as rearranged, and not as a site, if an atom of the slab has left its place, or if the adatom lies over 2 Å below where it would touch the slab from above (by covalent radii).", "energies_eV": {"barrier for hopping, in the easiest direction": {"r²SCAN+rVV10": 0.062, "PBEsol": 0.066, "RPBE": 0.051}, "adsorption energy": {"r²SCAN+rVV10": -2.969, "PBEsol": -2.897, "RPBE": -2.106}}, "agreement_between_methods": ["The barrier for hopping spans 0.015 eV among these 3 methods, or 25% of their mean size.", "The adsorption energy spans 0.863 eV among these 3 methods, or 32% of their mean size.", "They agree on the sign of each energy that more than one of them gives."], "rates_per_second": {"about": "At 25, 100, 250 and 400 °C, for crossing one copy of that saddle from the site that its barrier counts from, by transition-state theory with no tunnelling or recrossing. Every method takes r²SCAN+rVV10's prefactors, which treat the adatom alone, on a held slab, as a quantum harmonic oscillator. The prefactors haven't been checked against measurements, and an error of 0.1 eV in a barrier changes a rate 49-fold at 25 °C and 5.6-fold at 400 °C.", "hopping, in the easiest direction": {"prefactor": "1.1e12, 1.1e12, 1.1e12, 1.1e12 (from vibrations of 1.5, 1.5 and 4.2 THz at the site, and 2.0 and 4.3 THz across the saddle)", "note": "The barrier is under 3 kT from 25 °C in r²SCAN+rVV10, PBEsol and RPBE. The motion is then no longer by separate hops, and the rate is only a scale.", "r²SCAN+rVV10": "9.7e10, 1.6e11, 2.7e11, 3.7e11", "PBEsol": "8.3e10, 1.4e11, 2.5e11, 3.5e11", "RPBE": "1.5e11, 2.2e11, 3.5e11, 4.5e11", "fastest_over_slowest": "1.8, 1.6, 1.4, 1.3"}}, "routes_in_r²SCAN+rVV10": {"barrier for hopping, in the easiest direction": "Routes of this height span the whole plane. On the corrected potential one of them has 2 moves, of 1.5 and 1.5 Å, and advances by (2.6, 0.0) Å."}, "sites_and_saddles_in_r²SCAN+rVV10": {"lowest site": {"place": "an fcc hollow (above no atom of the second layer)", "nearest_neighbours_A": "3 Ru at 2.73", "height_over_the_clean_slab's_outermost_atom_A": 2.26, "most_displaced_atom_of_the_slab": "Ru, by 0.02 Å", "adatom's_Bader_charge_e": 0.08, "adatom's_Hirshfeld_moment_muB": 0.0, "change_in_the_work_function_eV": -0.64, "atoms_around_the_adatom_A": "Ag 0.00 0.00 0.00; Ru -1.32 0.76 -2.26; Ru 0.00 -1.53 -2.26; Ru 1.33 0.76 -2.26; Ru -2.61 -1.51 -2.26; Ru 0.00 3.02 -2.26; Ru 2.62 -1.51 -2.26"}, "saddle of the hop": {"energy_over_the_lowest_site_eV": 0.062, "place": "a bridge", "nearest_neighbours_A": "2 Ru at 2.66, 1 Ru at 3.19", "height_over_the_clean_slab's_outermost_atom_A": 2.28, "most_displaced_atom_of_the_slab": "Ru, by 0.04 Å", "adatom's_Bader_charge_e": 0.08, "adatom's_Hirshfeld_moment_muB": 0.0, "change_in_the_work_function_eV": -0.64, "adatom's_rough_share_of_the_motion_along_the_path": 0.99, "atoms_around_the_adatom_A": "Ag 0.00 0.00 0.00; Ru 0.67 1.16 -2.30; Ru -0.67 -1.16 -2.30; Ru 1.95 -1.13 -2.26; Ru -1.96 1.13 -2.26; Ru 3.27 1.14 -2.28; Ru 0.65 -3.40 -2.28; Ru -0.66 3.40 -2.28; Ru -3.28 -1.13 -2.28"}, "other site 1": {"energy_over_the_lowest_site_eV": 0.003, "place": "an hcp hollow (above an atom of the second layer)", "nearest_neighbours_A": "3 Ru at 2.73", "height_over_the_clean_slab's_outermost_atom_A": 2.26, "most_displaced_atom_of_the_slab": "Ru, by 0.02 Å", "adatom's_Bader_charge_e": 0.07, "adatom's_Hirshfeld_moment_muB": 0.0, "change_in_the_work_function_eV": -0.64, "atoms_around_the_adatom_A": "Ag 0.00 0.00 0.00; Ru 0.00 1.53 -2.26; Ru -1.32 -0.76 -2.26; Ru 1.32 -0.76 -2.26; Ru -2.62 1.51 -2.25; Ru 2.62 1.51 -2.25; Ru 0.00 -3.02 -2.25"}}, "clean_surface": {"work_function_eV": {"r²SCAN+rVV10": 5.3, "PBEsol": 5.3, "RPBE": 4.97}, "top_layer's_d_band_centre_from_the_Fermi_level_eV": {"r²SCAN+rVV10": {"Ru": -1.7}}}, "free_atom": {"moment_muB": {"r²SCAN+rVV10": 1.0, "PBEsol": 1.0, "RPBE": 1.0}}, "run_times": ["r²SCAN+rVV10 relaxation of a bulk metal in the DFT code (2 atoms): 12 s on 8 vCPUs (AMD EPYC).", "r²SCAN+rVV10 relaxation of a clean slab (64 atoms): 314 s on 16 vCPUs (AMD EPYC).", "search for sites and paths on the learned potential PET-MAD-S v1.6.0 (65 atoms): 93 s on 8 vCPUs (Intel Xeon).", "r²SCAN+rVV10 single points that steer the search in the DFT code, 2 runs (65 atoms): 12 to 16 s each on one H100.", "search for sites and paths on the learned potential PET-OMAD-S v1.0.0, corrected to the DFT points so far, 2 runs (65 atoms): 92 to 249 s each on 8 vCPUs (AMD EPYC, Intel Xeon).", "r²SCAN+rVV10 points that settle a minimum, and its search for lower states, in the DFT code, 2 runs (65 atoms): 37 to 41 s each on one H100.", "r²SCAN+rVV10 points that settle a saddle, and its search for lower states, in the DFT code (65 atoms): 42 s on one H100.", "r²SCAN+rVV10 single point of a clean slab, with the search for lower states, in the DFT code (64 atoms): 406 s on 16 vCPUs (AMD EPYC).", "r²SCAN+rVV10 states of a free atom in the DFT code (1 atoms): 28 s on 8 vCPUs (AMD EPYC).", "r²SCAN+rVV10 single points for the adatom's vibrations in the DFT code, 2 runs (65 atoms): 19 to 25 s each on one H100.", "PBEsol relaxation of a bulk metal in the DFT code (2 atoms): 8 s on 8 vCPUs (AMD EPYC).", "PBEsol relaxation of a clean slab, 2 runs (64 atoms): 22 to 298 s each on 16 vCPUs (AMD EPYC).", "PBEsol single point of a clean slab, with the search for lower states, in the DFT code (64 atoms): 291 s on 16 vCPUs (AMD EPYC).", "PBEsol states of a free atom in the DFT code (1 atoms): 9 s on 8 vCPUs (AMD EPYC).", "PBEsol points that settle a minimum, and its search for lower states, in the DFT code, 2 runs (65 atoms): 23 to 40 s each on one H100.", "PBEsol points that settle a saddle, and its search for lower states, in the DFT code (65 atoms): 25 s on one H100.", "RPBE relaxation of a bulk metal in the DFT code (2 atoms): 8 s on 8 vCPUs (AMD EPYC).", "RPBE relaxation of a clean slab, 2 runs (64 atoms): 23 to 290 s each on 16 vCPUs (AMD EPYC).", "RPBE single point of a clean slab, with the search for lower states, in the DFT code (64 atoms): 247 s on 16 vCPUs (AMD EPYC).", "RPBE states of a free atom in the DFT code (1 atoms): 10 s on 8 vCPUs (AMD EPYC).", "RPBE points that settle a minimum, and its search for lower states, in the DFT code, 2 runs (65 atoms): 24 to 30 s each on one H100.", "RPBE points that settle a saddle, and its search for lower states, in the DFT code (65 atoms): 33 s on one H100."]}